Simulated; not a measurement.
{"formula": "LiCe5S8", "space_group": "I-4", "property": "Bader charges", "method": {"name": "r²SCAN, with Bader's analysis of the density", "program": "our DFT code", "known_error": "In our tests on over 100 crystals, our DFT code's and VASP's mean charges of an element differed by 0.01 e in the median, and by about 0.3 e at most, in perchlorates, where our DFT code's match a calculation with all the electrons."}, "notes": ["A Bader charge is not an oxidation state: in a salt it's usually smaller, and in an alloy it also counts how the atoms share the space.", "Our own script averages the atoms' charges, and gives any maximum of the density on a bond between two like atoms of a non-metal or metalloid to those atoms.", "The remaining notes are on the crystal's structure and ground state.", "r²SCAN leaves the 4f electron of trivalent Ce at the Fermi level, which can make an insulator a metal. A partly filled 4f shell has several states in r²SCAN, and a calculation can end in one that is up to 0.1 eV per atom above the lowest.", "Beside the open 4f shell of trivalent Ce, Eu or Yb, the gap in r²SCAN usually opens at the 4f levels, and was 4 to 8 times too narrow in our tests on five oxides.", "r²SCAN can choose the wrong magnetic order, or give one to a crystal that really has none."], "caution": "The crystal's structure or ground state is in some doubt; see the notes after the results.", "structure": {"cell": {"a": 8.596, "c": 8.683}, "sites": [["Li", "2a", 0, 0, 0], ["Ce", "2c", 0, 0.5, 0.25], ["Ce", "8g", 0.1301, 0.2521, 0.6302], ["S", "8g", 0.0691, 0.3182, 0.9517], ["S", "8g", 0.075, 0.1819, 0.314]], "relaxed_in": "r²SCAN", "starting_structure": "a calculated one, made by putting other elements into a structure from the Materials Project or the Crystallography Open Database and relaxing it with the learned potential PET-OMat"}, "values": {"mean_charges_e": {"Li": 0.92, "Ce": 1.87, "S": -1.28}, "mean_basin_volumes_Å3": {"Li": 4.5, "Ce": 19.5, "S": 27.3}}, "ground_state": {"method": "r²SCAN", "program": "our DFT code", "energy_above_hull_meV_per_atom": 15, "magnetic_order": "ferromagnetic", "kind_of_order_is_decided_in_this_method": false}, "notes_on_the_results": {"notes": ["The remaining notes are on the crystal's structure and ground state.", "The magnetic order is undecided, since the lowest states are too close to rank with confidence.", "The magnetic order is in doubt, since the runs that ranked the orders may have filled the orbitals differently."]}, "run_times": {"this_property": ["Our DFT code, r²SCAN single point with Bader charges (14 atoms, 108 k-points, spin-polarised): 11 min on 16 vCPUs (Intel Xeon)."]}}